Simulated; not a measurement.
{"series": "added HX (1.6 per nm², or 1/3 for each (1×1) cell of the unreconstructed face), on Si(110), with one H on each top Si atom", "what_changes": "the halogen X", "about": "These values are gathered from the members' own records, and the series may have further members that aren't given here. A pair of members is compared in the methods that have both. The methods disagree on it if two put it in opposite orders, each by more than any stated margin, and it's otherwise too close to tell if one is within that margin. Signs are counted likewise. A percentage is null where the mean size is within the margin. Agreement between methods doesn't show that they're right.", "quantities": [{"quantity": "the mean energy of HX(g) → HX(surface, split or whole), in eV", "methods_and_checks": ["r²SCAN+rVV10, on the lowest structures that a search on learned potentials and DFT's relaxations found. A mean or a change counts from the starting surface. RPBE, rev-vdW-DF2 and HSE06 are single points on the r²SCAN+rVV10 structures and lattice, and of those only rev-vdW-DF2 has dispersion. The cell keeps the untreated lattice, so a modified layer can be strained. Energies have no zero-point, thermal or spin–orbit terms, and none is a barrier. Against measurements, r²SCAN+rVV10 overbound atoms on metals by a mean 12% of their bonds (28% for halogens), where RPBE erred by 5%, and its shifts of levels were off by 38%. Both missed our marks. No binding energy was checked on a semiconductor."], "members": [{"member": "F", "note": "Back bonds broken in the cell: 3. Added atoms that lie beneath a neighbour: 0. Atoms other than H, N, O, S and halogens that lie over 1.2 Å from the starting places that they best match: 1 Si (up to 4.8 Å; 1 lifted by over 1.5 Å, and at most 2.1). Still whole: 0 of the 2 HF. New bonds among the surface's own atoms: 1 Si–Si.", "r²SCAN+rVV10": -1.09, "RPBE": -0.7, "rev-vdW-DF2": -0.98, "HSE06": -0.87}, {"member": "Cl", "note": "Back bonds broken in the cell: 3. Added atoms that lie beneath a neighbour: 0. Atoms other than H, N, O, S and halogens that lie over 1.2 Å from the starting places that they best match: 1 Si (up to 4.8 Å; 1 lifted by over 1.5 Å, and at most 2.1). Still whole: 0 of the 2 HCl. New bonds among the surface's own atoms: 1 Si–Si.", "r²SCAN+rVV10": -0.69, "RPBE": -0.28, "rev-vdW-DF2": -0.62, "HSE06": -0.48}], "agreement": {"margin": 0.03, "all methods": {"on_each_member's_sign": {"agree": 2, "disagree": 0}, "on_each_pair's_order": {"agree": 1, "disagree": 0}}, "RPBE against r²SCAN+rVV10": {"on_each_member's_sign": {"agree": 2, "disagree": 0}, "on_each_pair's_order": {"agree": 1, "disagree": 0}, "mean_difference": 0.4, "mean_absolute_difference_as_percent_of_the_mean_size": 44.9, "mean_absolute_difference_in_changes_between_members_as_percent_of_their_mean_size": 5.0}, "rev-vdW-DF2 against r²SCAN+rVV10": {"on_each_member's_sign": {"agree": 2, "disagree": 0}, "on_each_pair's_order": {"agree": 1, "disagree": 0}, "mean_difference": 0.09, "mean_absolute_difference_as_percent_of_the_mean_size": 10.1, "mean_absolute_difference_in_changes_between_members_as_percent_of_their_mean_size": 10.0}, "HSE06 against r²SCAN+rVV10": {"on_each_member's_sign": {"agree": 2, "disagree": 0}, "on_each_pair's_order": {"agree": 1, "disagree": 0}, "mean_difference": 0.215, "mean_absolute_difference_as_percent_of_the_mean_size": 24.2, "mean_absolute_difference_in_changes_between_members_as_percent_of_their_mean_size": 2.5}}}, {"quantity": "the rise of the vacuum level over the slab's inside, in eV", "methods_and_checks": ["r²SCAN+rVV10, on the lowest structures that a search on learned potentials and DFT's relaxations found. A mean or a change counts from the starting surface. RPBE, rev-vdW-DF2 and HSE06 are single points on the r²SCAN+rVV10 structures and lattice, and of those only rev-vdW-DF2 has dispersion. The cell keeps the untreated lattice, so a modified layer can be strained. Energies have no zero-point, thermal or spin–orbit terms, and none is a barrier. Against measurements, r²SCAN+rVV10 overbound atoms on metals by a mean 12% of their bonds (28% for halogens), where RPBE erred by 5%, and its shifts of levels were off by 38%. Both missed our marks. No binding energy was checked on a semiconductor. A rebuilt layer's shift of levels depends on the structure that its search ended in, which all the methods share. In 76 such layers a second search moved it by a mean 22% (0.24 eV) in r²SCAN+rVV10, and by up to 2 eV, with a change of sign. It moved 78 plain overlayers' shifts by a mean 4%, and seven of those by 0.05 to 0.5 eV."], "members": [{"member": "F", "r²SCAN+rVV10": 0.37, "RPBE": 0.35, "rev-vdW-DF2": 0.36, "HSE06": 0.39}, {"member": "Cl", "r²SCAN+rVV10": 0.33, "RPBE": 0.33, "rev-vdW-DF2": 0.33, "HSE06": 0.36}], "agreement": {"margin": 0.03, "all methods": {"on_each_member's_sign": {"agree": 2, "disagree": 0}, "on_each_pair's_order": {"agree": 0, "disagree": 0, "too_close_to_tell": 1}}, "RPBE against r²SCAN+rVV10": {"on_each_member's_sign": {"agree": 2, "disagree": 0}, "on_each_pair's_order": {"agree": 0, "disagree": 0, "too_close_to_tell": 1}, "mean_difference": -0.01, "mean_absolute_difference_as_percent_of_the_mean_size": 2.9, "mean_absolute_difference_in_changes_between_members_as_percent_of_their_mean_size": 50.0}, "rev-vdW-DF2 against r²SCAN+rVV10": {"on_each_member's_sign": {"agree": 2, "disagree": 0}, "on_each_pair's_order": {"agree": 0, "disagree": 0, "too_close_to_tell": 1}, "mean_difference": -0.005, "mean_absolute_difference_as_percent_of_the_mean_size": 1.4, "mean_absolute_difference_in_changes_between_members_as_percent_of_their_mean_size": 25.0}, "HSE06 against r²SCAN+rVV10": {"on_each_member's_sign": {"agree": 2, "disagree": 0}, "on_each_pair's_order": {"agree": 0, "disagree": 0, "too_close_to_tell": 1}, "mean_difference": 0.025, "mean_absolute_difference_as_percent_of_the_mean_size": 7.1, "mean_absolute_difference_in_changes_between_members_as_percent_of_their_mean_size": 25.0}}}, {"quantity": "the energy to take off SiHX₂(g), in eV", "methods_and_checks": ["r²SCAN+rVV10. Each value is one local removal from the lowest structure that a search found, with ligands from within 5 Å. What stays behind was only relaxed, so a value is an upper bound, and can jump by several eV between members with the atom that was within reach and how well its hole heals. All the methods share those structures, so their agreement doesn't make such a jump a trend in etching. None has been checked against a measurement. RPBE, rev-vdW-DF2 and HSE06 are single points on the r²SCAN+rVV10 structures and lattice, and of those only rev-vdW-DF2 has dispersion. The cell keeps the untreated lattice, so a modified layer can be strained. Energies have no zero-point, thermal or spin–orbit terms, and none is a barrier."], "members": [{"member": "F", "note": "Bonds cut: 1 Si–Si. It had 3 of its 3 ligands already.", "r²SCAN+rVV10": 3.06, "RPBE": 2.49, "rev-vdW-DF2": 3.01, "HSE06": 2.88}, {"member": "Cl", "note": "Bonds cut: 1 Si–Si. It had 3 of its 3 ligands already.", "r²SCAN+rVV10": 3.0, "RPBE": 2.24, "rev-vdW-DF2": 2.98, "HSE06": 2.72}], "agreement": {"margin": 0.03, "all methods": {"on_each_member's_sign": {"agree": 2, "disagree": 0}, "on_each_pair's_order": {"agree": 0, "disagree": 0, "too_close_to_tell": 1}}, "RPBE against r²SCAN+rVV10": {"on_each_member's_sign": {"agree": 2, "disagree": 0}, "on_each_pair's_order": {"agree": 1, "disagree": 0}, "mean_difference": -0.665, "mean_absolute_difference_as_percent_of_the_mean_size": 21.9, "mean_absolute_difference_in_changes_between_members_as_percent_of_their_mean_size": 316.7}, "rev-vdW-DF2 against r²SCAN+rVV10": {"on_each_member's_sign": {"agree": 2, "disagree": 0}, "on_each_pair's_order": {"agree": 0, "disagree": 0, "too_close_to_tell": 1}, "mean_difference": -0.035, "mean_absolute_difference_as_percent_of_the_mean_size": 1.2, "mean_absolute_difference_in_changes_between_members_as_percent_of_their_mean_size": 50.0}, "HSE06 against r²SCAN+rVV10": {"on_each_member's_sign": {"agree": 2, "disagree": 0}, "on_each_pair's_order": {"agree": 1, "disagree": 0}, "mean_difference": -0.23, "mean_absolute_difference_as_percent_of_the_mean_size": 7.6, "mean_absolute_difference_in_changes_between_members_as_percent_of_their_mean_size": 166.7}}}, {"quantity": "the energy to take off SiX₂(g), in eV", "methods_and_checks": ["r²SCAN+rVV10. Each value is one local removal from the lowest structure that a search found, with ligands from within 5 Å. What stays behind was only relaxed, so a value is an upper bound, and can jump by several eV between members with the atom that was within reach and how well its hole heals. All the methods share those structures, so their agreement doesn't make such a jump a trend in etching. None has been checked against a measurement. RPBE, rev-vdW-DF2 and HSE06 are single points on the r²SCAN+rVV10 structures and lattice, and of those only rev-vdW-DF2 has dispersion. The cell keeps the untreated lattice, so a modified layer can be strained. Energies have no zero-point, thermal or spin–orbit terms, and none is a barrier."], "members": [{"member": "F", "note": "Bonds cut: 1 Si–Si and 1 Si–H. It had 2 of its 2 ligands already.", "r²SCAN+rVV10": 1.83, "RPBE": 1.08, "rev-vdW-DF2": 1.47, "HSE06": 1.47}, {"member": "Cl", "note": "Bonds cut: 1 Si–Si and 1 Si–H. It had 2 of its 2 ligands already.", "r²SCAN+rVV10": 1.97, "RPBE": 1.04, "rev-vdW-DF2": 1.66, "HSE06": 1.54}], "agreement": {"margin": 0.03, "all methods": {"on_each_member's_sign": {"agree": 2, "disagree": 0}, "on_each_pair's_order": {"agree": 0, "disagree": 1}}, "RPBE against r²SCAN+rVV10": {"on_each_member's_sign": {"agree": 2, "disagree": 0}, "on_each_pair's_order": {"agree": 0, "disagree": 1}, "mean_difference": -0.84, "mean_absolute_difference_as_percent_of_the_mean_size": 44.2, "mean_absolute_difference_in_changes_between_members_as_percent_of_their_mean_size": 128.6}, "rev-vdW-DF2 against r²SCAN+rVV10": {"on_each_member's_sign": {"agree": 2, "disagree": 0}, "on_each_pair's_order": {"agree": 1, "disagree": 0}, "mean_difference": -0.335, "mean_absolute_difference_as_percent_of_the_mean_size": 17.6, "mean_absolute_difference_in_changes_between_members_as_percent_of_their_mean_size": 35.7}, "HSE06 against r²SCAN+rVV10": {"on_each_member's_sign": {"agree": 2, "disagree": 0}, "on_each_pair's_order": {"agree": 1, "disagree": 0}, "mean_difference": -0.395, "mean_absolute_difference_as_percent_of_the_mean_size": 20.8, "mean_absolute_difference_in_changes_between_members_as_percent_of_their_mean_size": 50.0}}}]}